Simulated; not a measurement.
{"formula": "C16H12Cl2HgN4O2", "space_group": "P-1", "property": "spin–orbit splittings at the band edges", "method": {"name": "r²SCAN with spin–orbit coupling", "program": "dft", "known_error": "In our tests on 11 semiconductors with no atom heavier than tellurium, r²SCAN's split-off energies were typically 5% under the measured ones (in Carrier and Wei, arXiv:cond-mat/0403409), while its gaps are usually too narrow, and its spin splittings have had only one test against measurement (Sakano et al., arXiv:1205.3005)."}, "notes": ["The bands, and so the gap, were made self-consistent with spin–orbit coupling, with no atom moved.", "The crystal has an inversion, which with time reversal keeps every level twofold, so no band's spins are split.", "Coordinates of k are in the reciprocal axes of the conventional cell.", "The remaining notes are on the crystal's structure and ground state.", "In a crystal of molecules, the gap in r²SCAN+rVV10 was typically 35 to 45% narrower than by G₀W₀ in our tests."], "caution": "The crystal's structure or ground state is in some doubt; see the notes after the results.", "structure": {"cell": {"a": 3.819, "b": 7.923, "c": 13.275, "alpha": 94.04, "beta": 92.89, "gamma": 98.09}, "sites": [["Hg", "1a", 0, 0, 0], ["C", "2i", 0.1228, 0.5167, 0.2327], ["C", "2i", 0.0763, 0.6661, 0.1898], ["C", "2i", 0.0576, 0.2036, 0.7537], ["C", "2i", -0.0389, 0.5054, 0.6671], ["C", "2i", 0.2406, 0.9383, 0.7429], ["C", "2i", 0.146, 0.2288, 0.6532], ["C", "2i", 0.0956, 0.3799, 0.6099], ["C", "2i", 0.3497, 0.9557, 0.6401], ["O", "2i", 0.494, 0.8458, 0.5924], ["N", "2i", 0.1052, 0.0541, 0.7958], ["N", "2i", 0.2856, 0.1021, 0.5999], ["H", "2i", -0.0816, 0.6228, 0.6344], ["H", "2i", 0.2291, 0.4173, 0.1889], ["H", "2i", 0.1431, 0.6855, 0.1128], ["H", "2i", 0.2836, 0.8219, 0.7771], ["H", "2i", 0.1687, 0.3968, 0.5331], ["H", "2i", 0.3651, 0.1218, 0.5272], ["Cl", "2i", 0.4575, 0.2335, 0.0389]], "relaxed_in": "r²SCAN+rVV10", "starting_structure": "a measured one from the Crystallography Open Database"}, "values": {"r²SCAN_gap_without_the_coupling_eV": 2.17, "r²SCAN_gap_with_the_coupling_eV": 2.17, "valence_top_at": "zone-boundary point k = (0.5, 0, −0.5)", "conduction_bottom_at": "Γ", "valence_spin_splitting_meV": 0, "valence_spin_splitting_coefficient_α_eV_Å": 0, "conduction_spin_splitting_meV": 0, "conduction_spin_splitting_coefficient_α_eV_Å": 0}, "ground_state": {"method": "r²SCAN+rVV10", "program": "dft", "energy_above_hull_meV_per_atom": 230, "magnetic_order": "none"}, "notes_on_the_results": {"notes": ["Without the coupling, neither edge is a threefold level that lies clear of the other bands, so no split-off energy is given.", "The remaining notes are on the crystal's structure and ground state.", "The crystal's relaxation moved far from the starting structure.", "Its volume ends 5% smaller and its cell's b ends 8% shorter than in the measured structure from which it began. The calculation leaves out thermal and zero-point expansion."]}, "run_times": {"this_property": ["r²SCAN single point, 2 runs (37 atoms): 12 s (24 k-points) and 24 s (108 k-points) on 16 vCPUs (Intel Xeon).", "r²SCAN single point with band energies, 3 runs (37 atoms, 24 k-points): from 12 s (bands at 30 k-points) to 43 s (bands at 140 k-points) on 16 vCPUs (Intel Xeon), summing to 71 s.", "r²SCAN+SOC single point with band energies (37 atoms, 24 k-points, with a search for the band edges over many further k-points): 40 s on 16 vCPUs (Intel Xeon).", "Together these used 39 vCPU-minutes."]}}